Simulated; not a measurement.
{"formula": "Ag2CdSnSe2S2", "space_group": "Fmm2", "property": "quasiparticle band gap", "method": {"name": "G₀W₀ from r²SCAN with the DFT code's correction for the incomplete basis, without phonons or spin–orbit coupling, but for the values that name the coupling", "program": "The DFT code, with the basis correction from", "known_error": "In our tests on 29 compounds of Ag, G₀W₀ from r²SCAN with the basis correction and the self-energy's diagonal alone missed 16 measured band gaps by 0.2 eV on average (by 7% in the median) and by 0.4 at worst, and was too wide in 4 and too narrow in 12. It lay from 0.27 eV below to 0.70 eV above the 13 measured optical gaps, which excitons can lower, and differed from them by 9% in the median. Spin–orbit coupling was included in those tests."}, "notes": ["For the gap with spin–orbit coupling, each band edge is moved as the coupling moves it in r²SCAN."], "structure": {"cell": {"a": 8.147, "b": 8.372, "c": 12.096}, "sites": [["Ag", "8b", 0.25, 0.25, 0], ["Cd", "4a", 0, 0, 0.2307], ["Sn", "4a", 0, 0, 0.7364], ["Se", "8c", 0, 0.2445, 0.8604], ["S", "8d", 0.2376, 0, 0.6143]], "relaxed_in": "r²SCAN+rVV10", "starting_structure": "a calculated one from the Open Quantum Materials Database"}, "values": {"band_gap_eV": 0.97, "gap_type": "direct", "valence_top_at": "Γ", "conduction_bottom_at": "Γ", "least_direct_gap_eV": 0.97, "numerical_error_eV": 0.26, "quasiparticle_weight_at_valence_top": 0.7, "quasiparticle_weight_at_conduction_bottom": 0.72, "gap_between_the_same_states_in_r²SCAN_eV": 0.35, "gap_between_the_same_states_with_bare_exchange_eV": 6.4, "band_gap_with_spin_orbit_eV": 0.96, "least_direct_gap_with_spin_orbit_eV": 0.96}, "ground_state": {"method": "r²SCAN+rVV10", "program": "dft", "energy_above_hull_meV_per_atom": 24, "band_gap_eV": 0.31, "band_gap_with_spin_orbit_eV": 0.3, "magnetic_order": "none"}, "notes_on_the_results": {"notes": ["G₀W₀ starts from r²SCAN without rVV10, whose gap on this structure is 0.35 eV.", "On 64 k-points, with the screening and the empty bands cut off at 100 eV, G₀W₀'s gap is an unconverged 0.68 eV between the final edge states. Extrapolating the mesh, from 32 and 64 points, changes that by +0.07 eV. The DFT code's own correction for the incomplete basis, taken from two further runs on that finer mesh, one without it and one with it and with the program's own choice of bands and screening cutoff, changes it by +0.23 eV. The numerical error is about ±0.26 eV, mostly from the basis. The basis's share of that error isn't measured for this crystal, but is taken as 40% of the correction, and at least 0.25 eV.", "The compact d levels of Ag converge very slowly with the basis in GW, so where they form a band edge, the gap rests on the DFT code's correction for that basis, and may be off by a few tenths of an eV.", "Spin–orbit coupling changes r²SCAN's gap by under 0.02 eV.", "With the coupling, r²SCAN's least direct gap is 0.33 eV. Its bands are taken not to be inverted, since the states on the gap's two sides don't exchange their weights on the elements.", "As is usual, this G₀W₀ takes only the self-energy's diagonal, and linearises the quasiparticle equation. The weights Z are from the runs without the basis correction.", "The DFT code gives the quasiparticle levels and their correction for the basis, and our own scripts extrapolate them in k-points and interpolate them onto a denser mesh of k-points."]}, "run_times": {"this_property": ["G₀W₀@r²SCAN quasiparticle energies with their ground state (8 atoms, 32 k-points, 526 bands, 100 eV screening cutoff): 63 s on 4 vCPUs (AMD EPYC).", "G₀W₀@r²SCAN quasiparticle energies with their ground state (8 atoms, 4×4×4 k-mesh, 526 bands, 100 eV screening cutoff): 38 s on 16 vCPUs (AMD EPYC).", "r²SCAN+rVV10 single point with band energies, 2 runs (8 atoms, 128 k-points): 21 s (bands at 1 k-point) and 25 s (bands at 15 k-points) on 4 vCPUs (AMD EPYC).", "G₀W₀@r²SCAN quasiparticle energies without the basis correction, with their ground state (8 atoms, 4×4×4 k-mesh, 526 bands, 100 eV screening cutoff): 2.0 min on 4 vCPUs (Intel Xeon).", "G₀W₀@r²SCAN quasiparticle energies with the basis correction, with their ground state (8 atoms, 4×4×4 k-mesh, 329 bands, 100 eV screening cutoff): 2.3 min on 4 vCPUs (Intel Xeon).", "r²SCAN single point, 2 runs (8 atoms): 11 s (45 k-points) and 28 s (180 k-points) on 4 vCPUs (AMD EPYC).", "r²SCAN single point with band energies, 5 runs (8 atoms): from 12 s (128 k-points, bands at 4 k-points) to 45 s (128 k-points, bands at 110 k-points) on 4 vCPUs (AMD EPYC), summing to 1.9 min.", "r²SCAN+SOC single point with band energies, 2 runs (8 atoms, 75 k-points): 22 s (bands at 8 k-points) and 32 s (with a search for the band edges over many further k-points) on 16 vCPUs (AMD EPYC).", "Together these used 59 vCPU-minutes."]}}